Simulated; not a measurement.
{"formula": "KFe3F9", "space_group": "Amm2", "property": "effective masses", "method": {"name": "r²SCAN+U without spin–orbit coupling or phonons, as the bare bands' conductivity masses, averaged over each edge's carriers at 300 K", "program": "The DFT code and BoltzTraP2 26.3.1"}, "notes": ["A carrier's mass is the harmonic mean over directions.", "The distance to the next band is the least at one k-point, among the states within 0.1 eV of the edge.", "The moments are held in their order, which a real crystal may have lost at 300 K. Another order, even of nearly the same energy, can halve or double a heavy mass.", "Values are capped at 50 mₑ. A heavier mass is only rough, and the interpolation's noise can make it far too light.", "These masses can depend strongly on the U, and with the same U two codes differed by a quarter in one of our tests. Real carriers in such a crystal may hop as small polarons, which are left out.", "The remaining notes are on the crystal's structure and ground state.", "In our tests on five chlorides and bromides, the gap in r²SCAN with a U was up to 1.5 eV too narrow. We have tested no fluoride, whose gap may be several eV too narrow.", "r²SCAN+U can choose the wrong magnetic order, or give one to a crystal that really has none.", "With a U, an order of the d orbitals can distort a crystal far more than it really does."], "caution": "Some of these results are doubtful; see the notes after them.", "values": {"electron_mass_mₑ": "over 50", "electron_masses_by_direction_mₑ": {"along a": 38, "along c": 39, "along b": "over 50"}, "electron_density_of_states_mass_mₑ": 31, "effective_density_of_conduction_states_at_300_K_per_cm3": 4.4e+21, "distance_to_the_next_conduction_band_of_its_spin_eV": 0.0, "hole_mass_mₑ": "over 50", "hole_masses_by_direction_mₑ": {"along b": "over 50", "along c": "over 50", "along a": "over 50"}, "hole_density_of_states_mass_mₑ": 33, "effective_density_of_valence_states_at_300_K_per_cm3": 4.8e+21, "distance_to_the_next_valence_band_of_its_spin_eV": 1.96}, "structure": {"cell": {"a": 3.902, "b": 12.989, "c": 7.627}, "sites": [["K", "2a", 0, 0, 0], ["Fe", "2b", 0.5, 0, 0.3965], ["Fe", "4e", 0.5, 0.2485, 0.6402], ["F", "2a", 0, 0, 0.3682], ["F", "4d", 0, 0.2456, 0.1383], ["F", "4e", 0.5, 0.1042, 0.1728], ["F", "4e", 0.5, 0.1056, 0.6014], ["F", "4e", 0.5, 0.2209, 0.8897]], "relaxed_in": "r²SCAN+U (U = 2.5 eV on Fe)", "starting_structure": "a guess, made by putting other elements into a known structure and scaling its cell"}, "ground_state": {"method": "r²SCAN+U", "program": "dft", "energy_above_hull_meV_per_atom": 19, "magnetic_order": "antiferromagnetic"}, "notes_on_the_results": {"notes": ["Electrons: 37.7 mₑ along a, 38.9 along c and 1000 along b, with a harmonic mean of 56. Their density-of-states mass, with all bands and valleys, is 31.4 mₑ. At the edge's own wavevector, the next band of its spin lies 0.09 eV higher. Among the states within 0.1 eV of the edge, that vertical distance falls to zero.", "Holes: 2100 mₑ along b, 5000 along c and over 100000 along a, with a harmonic mean of 4400. Their density-of-states mass, with all bands and valleys, is 33.0 mₑ. At the edge's own wavevector, the next band of its spin lies 2.11 eV lower. Among the states within 0.1 eV of the edge, that vertical distance falls to about 1.96 eV.", "The gap of these bands, 0.59 eV, is well under HSE06's, 1.17, but HSE06 can overstate the gaps of such compounds, so either may be the nearer.", "The real crystal may be a metal, without these band edges.", "The magnetic cell is twice as large as the crystal's primitive cell. That folds the bands, so the next band can be the same one, brought from another wavevector.", "A check of the slopes at some points suggests that the interpolation makes the electrons about 8% too heavy.", "The remaining notes are on the crystal's structure and ground state.", "The crystal's relaxation began in space group P6/mmm with 13 atoms in the primitive cell, and didn't keep that symmetry."], "on_the_method": {"known_error": "We have no test on magnets or on bands as narrow as its electrons' and holes', whose masses depend strongly on the functional and the U, and whose real carriers often hop as small polarons."}}, "run_times": {"this_property": ["r²SCAN+U single point with band energies, 5 runs (26 atoms, 5×5×5 k-mesh, spin-polarised): from 43 s (bands at 2 k-points) to 4.7 min (bands at 320 k-points) on 16 vCPUs (Intel Xeon), summing to 12 min.", "BoltzTraP2, band interpolation and Boltzmann transport (26 atoms, 14 bands, 78 irreducible k-points): 5 s on 4 vCPUs (AMD EPYC).", "Together these used 3.3 vCPU-hours."]}}